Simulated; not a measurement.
{"formula": "Rb3BS3", "space_group": "P2_1/c", "property": "spin–orbit splittings at the band edges", "method": {"name": "r²SCAN with spin–orbit coupling", "program": "dft", "known_error": "In our tests on 11 semiconductors with no atom heavier than tellurium, r²SCAN's split-off energies were typically 5% under the measured ones (in Carrier and Wei, arXiv:cond-mat/0403409), while its gaps are usually too narrow, and its spin splittings have had only one test against measurement (Sakano et al., arXiv:1205.3005)."}, "notes": ["The bands, and so the gap, were made self-consistent with spin–orbit coupling, with no atom moved.", "The crystal has an inversion, which with time reversal keeps every level twofold, so no band's spins are split.", "Coordinates of k are in the reciprocal axes of the conventional cell.", "The remaining notes are on the crystal's structure and ground state.", "The gap in r²SCAN+rVV10 is typically 20 to 30% too narrow, by our tests."], "caution": "The crystal's structure or ground state is in some doubt; see the notes after the results.", "values": {"r²SCAN_gap_without_the_coupling_eV": 3.01, "r²SCAN_gap_with_the_coupling_eV": 3.01, "valence_top_at": "near k = (0.17, 0, −0.25)", "conduction_bottom_at": "near k = (0.35, 0.44, −0.56)", "valence_spin_splitting_meV": 0, "valence_spin_splitting_coefficient_α_eV_Å": 0, "conduction_spin_splitting_meV": 0, "conduction_spin_splitting_coefficient_α_eV_Å": 0}, "structure": {"cell": {"a": 10.107, "b": 6.345, "c": 13.029, "beta": 103.33}, "sites": [["Rb", "4e", 0.0364, 0.222, 0.3588], ["Rb", "4e", 0.2574, 0.6494, 0.4931], ["Rb", "4e", 0.4009, 0.0619, 0.2996], ["B", "4e", 0.2331, 0.1199, 0.6274], ["S", "4e", 0.0827, 0.2136, 0.1179], ["S", "4e", 0.2814, 0.5735, 0.2349], ["S", "4e", 0.3409, 0.1536, 0.5334]], "relaxed_in": "r²SCAN+rVV10", "starting_structure": "a measured one from the Crystallography Open Database"}, "ground_state": {"method": "r²SCAN+rVV10", "program": "dft", "energy_above_hull_meV_per_atom": 0, "magnetic_order": "none"}, "notes_on_the_results": {"notes": ["Without the coupling, neither edge is a threefold level that lies clear of the other bands, so no split-off energy is given.", "The remaining notes are on the crystal's structure and ground state.", "Learned potentials relaxed some other structures of this formula and put them higher, and DFT didn't calculate them, so one may still be lower."]}, "run_times": {"this_property": ["r²SCAN single point (28 atoms, 12 k-points): 15 s on 4 vCPUs (AMD EPYC).", "r²SCAN single point (28 atoms, 50 k-points): 14 s on 16 vCPUs (AMD EPYC).", "r²SCAN single point with band energies, 5 runs (28 atoms, 12 k-points): from 10 s (bands at 17 k-points) to 18 s (bands at 54 k-points) on 16 vCPUs (AMD EPYC), summing to 72 s.", "r²SCAN+SOC single point with band energies (28 atoms, 12 k-points, with a search for the band edges over many further k-points): 33 s on 16 vCPUs (AMD EPYC).", "Together these used 33 vCPU-minutes."]}}